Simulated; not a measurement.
{"formula": "Ba3Ca4Sn4", "space_group": "Immm", "property": "relaxed structure and formation energy", "method": {"name": "r²SCAN", "program": "dft", "known_error": "On alloys and other crystals with few anions or none in our tests, it missed measured formation enthalpies by 0.05 eV per atom and volumes by 1.5% on average. Its competing phases and elements may have used any of our builds. Put on one zero, their energies agreed within 0.13 meV per atom in nine of ten, but about one magnetic run in fifty ended in another state."}, "notes": ["A learned potential took the relaxation's first steps, and DFT finished it. No distortion of lower symmetry was looked for, except any that an order of spins or orbitals brings, so the crystal may be unstable against one.", "The values with spin–orbit coupling rest on a further run, with no atom moved. All the others leave it out.", "The hull is built from a list of measured and predicted phases of these elements, in the same method. Most of those were relaxed by a learned potential and then loosely by DFT, which in a few left the potential's cell as it was.", "A label such as Ba1 counts that element's sites, in the structure's order.", "The formation energy is relative to bcc Ba, fcc Ca and grey Sn.", "Our list of phases has no other structure of this formula, so none was compared."], "caution": "Some of these results are doubtful; see the notes after them.", "values": {"formation_energy_eV_per_atom": -0.801, "energy_above_hull_meV_per_atom": 12, "cohesive_energy_eV_per_atom": 3.3, "band_gap_eV": 0.28, "gap_is_direct": false, "least_direct_gap_eV": 0.35, "density_g_per_cm3": 4.31, "volume_Å3_per_atom": 36.68, "magnetic_order": "none", "formation_energy_with_spin_orbit_eV_per_atom": -0.803, "band_gap_with_spin_orbit_eV": 0.24, "least_direct_gap_with_spin_orbit_eV": 0.31, "dimensions_of_bonding": 3, "is_polar": false, "nearest_neighbours_Å": {"Sn–Sn": 3.04, "Ca–Sn": 3.21, "Ba–Sn": 3.65}, "neighbours": {"Ba1": "6 Sn (2 at 3.77 and 4 at 3.80 Å), 8 Ca at 4.46 Å and 4 Ba at 4.66 Å", "Ba2": "8 Sn (4 at 3.65, 2 at 4.17 and 2 at 4.60 Å), 6 Ca (4 at 3.80 and 2 at 4.25 Å) and 3 Ba (1 at 3.94 and 2 at 4.66 Å)", "Ca": "4 Sn (1 at 3.21, 1 at 3.25 and 2 at 3.27 Å), 3 Ca (1 at 3.54 and 2 at 3.87 Å) and 3 Ba (2 at 3.80 and 1 at 4.25 Å)", "Sn1": "1 Sn at 3.04 Å, 2 Ca at 3.25 Å and 6 Ba (4 at 3.65 and 2 at 3.80 Å)", "Sn2": "6 Ca (2 at 3.21 and 4 at 3.27 Å) and 3 Ba (1 at 3.77 and 2 at 4.17 Å) [2 more Ba at 4.60 Å]"}, "lowest_mixture_of_other_formulas": [{"formula": "BaCaSn", "space_group": "Pnma", "share_of_atoms": 0.545, "formation_energy_eV_per_atom": -0.826, "structure_is_from": "the Materials Project"}, {"formula": "Ca2Sn", "space_group": "Pnma", "share_of_atoms": 0.273, "formation_energy_eV_per_atom": -0.766, "structure_is_from": "the Materials Project"}, {"formula": "BaSn", "space_group": "Cmcm", "share_of_atoms": 0.182, "formation_energy_eV_per_atom": -0.846, "structure_is_from": "the Materials Project"}], "energy_above_that_mixture_meV_per_atom": 12}, "structure": {"cell": {"a": 5.335, "b": 8.456, "c": 17.888}, "sites": [["Ba", "2a", 0, 0, 0], ["Ba", "4j", 0.5, 0, 0.3899], ["Ca", "8l", 0, 0.2907, 0.326], ["Sn", "4h", 0, 0.1799, 0.5], ["Sn", "4i", 0, 0, 0.2109]], "relaxed_in": "r²SCAN", "before_relaxation": {"source": "a calculated one from the Alexandria database", "space_group": "Immm", "cell": {"a": 5.351, "b": 8.472, "c": 17.932}, "sites": [["Ba", "2a", 0, 0, 0], ["Ba", "4j", 0.5, 0, 0.3889], ["Ca", "8l", 0, 0.291, 0.3258], ["Sn", "4h", 0, 0.1813, 0.5], ["Sn", "4i", 0, 0, 0.2107]]}}, "notes_on_the_results": {"notes": ["With a gap as narrow as this crystal's, r²SCAN can put the wrong valley lowest, as it does in Ge.", "The relaxed crystal is itself among the listed phases, one from Alexandria.", "No moments survive from a start with parallel spins.", "The band gap is indirect, from the zone-boundary point k = (0, 0.5, 0.5) to the zone-boundary point k = (0, 0, 1). The least direct gap lies at the zone-boundary point k = (0, 0.5, 0.5). Here k is in the reciprocal axes of the conventional cell.", "Spin–orbit coupling changes the gap by at most a third, and on average narrows the direct gaps by under a third of the least one, so the bands are taken not to be inverted by it.", "In r²SCAN, a gap as narrow as this crystal's is often half the real one, or less."]}, "run_times": {"relaxation_and_ground_state": ["The learned potential PET-MAD, first guess at the structure, which DFT may not use (11 atoms): 11 s on 4 vCPUs (AMD EPYC).", "r²SCAN single point, 4 runs (11 atoms): from 6 s (36 k-points, light settings) to 18 s (24 k-points, spin-polarised) on 4 vCPUs, summing to 48 s.", "r²SCAN relaxation, 2 runs (11 atoms): 14 s (120 k-points, 2 steps) and 25 s (48 k-points, 6 steps) on 4 vCPUs.", "r²SCAN single point with band energies, 2 runs (11 atoms, 60 k-points): 18 s (bands at 24 k-points) and 23 s (bands at 79 k-points) on 4 vCPUs (Intel Xeon 6975P-C).", "r²SCAN+SOC single point with band energies (11 atoms, 36 k-points, bands at 10 k-points): 33 s on 4 vCPUs (Intel Xeon 6975P-C).", "r²SCAN+SOC single point with band energies (11 atoms, 36 k-points, with a search for the band edges over many further k-points): 14 s on 16 vCPUs (AMD EPYC).", "Together these used 15 vCPU-minutes."]}}